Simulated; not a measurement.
{"formula": "CdGeP2", "space_group": "I-42d", "property": "point defect", "of": {"defect": "Ge on Cd's site"}, "method": {"name": "r²SCAN supercell at one k-point, searched from several starting structures in PBEsol, corrected for its size, and set against HSE06's band edges", "program": "VASP 6.6.1, with our DFT code for the band edges and the permittivity, and pydefect 0.10.1 for the correction", "known_error": "This sort of defect wasn't checked systematically, but donors' levels deeper than 0.1 eV were 0.4 eV from measured ones on average, and anion vacancies' 0.6 eV; formation energies were 0.5 eV off for Schottky and Frenkel pairs, nearly all in halides, and a like calculation of neutral oxygen vacancies was 0.8 eV off."}, "notes": ["Charges from +2 to −2 were calculated, in a supercell of 48 atoms whose images lie 10.6 Å apart. There, at one mean-value k-point, away from Γ, VASP relaxed 18 defect structures with PBEsol, and then, with r²SCAN, the best at each charge that the defect held. A relaxation stops, often at its first step in the second functional, once it is predicted to gain under 4 meV more in the first or 8 meV in the second, and that gain is counted. One that runs out of steps may have up to 50 meV left. The size correction (after Kumagai and Oba) uses a static permittivity of 13.2 to 13.3 by axis.", "The remaining notes are on the crystal's structure and ground state.", "The gap in r²SCAN is typically 20 to 30% too narrow, by our tests."], "caution": "Some of these results are doubtful; see the notes after them.", "structure": {"cell": {"a": 5.76, "c": 10.828}, "sites": [["Cd", "4a", 0, 0, 0], ["Ge", "4b", 0, 0, 0.5], ["P", "8d", 0.2834, 0.25, 0.125]], "relaxed_in": "r²SCAN", "starting_structure": "a measured one from the Crystallography Open Database"}, "values": {"host_band_gap_eV": 1.67, "stable_charges": [2, 1, 0], "transition_levels": [{"charges": "+2/+1", "above_valence_band_eV": 0.74, "below_conduction_band_eV": 0.93}, {"charges": "+1/0", "above_valence_band_eV": 1.0, "below_conduction_band_eV": 0.67}], "formation_energy_with_fermi_level_at_valence_band_top_eV": {"+2": -0.42, "+1": 0.32, "0": 1.31, "-1": 3.12, "-2": 5.03}, "formation_energy_with_fermi_level_in_mid_gap_eV": 1.15, "growth_for_these_energies": {"favours_the_defect": "most", "chemical_potentials_from_elements_at_0_K_eV": {"Ge": 0.0, "Cd": -0.59}, "in_equilibrium_with": ["solid GeP from the Materials Project"]}, "opposite_growth": {"chemical_potentials_from_elements_at_0_K_eV": {"Ge": -0.07, "Cd": -0.07}, "in_equilibrium_with": ["solid CdP₂ from the Materials Project", "solid Cd₃P₂ from the Materials Project"], "adds_to_formation_energy_eV": 0.59}, "unpaired_electrons": {"+2": 0, "+1": 1, "0": 0}, "capture_of_a_carrier": {"charge_before": 2, "captures": "electron", "zero_phonon_line_eV": 0.93, "relaxation_energy_eV": 0.23, "mean_phonon_energy_meV": 27, "huang_rhys_factor": 8.5, "classical_barrier_to_nonradiative_capture_eV": 0.53, "emission_peak_if_radiative_eV": 0.7, "emission_width_at_300_K_eV": 0.27}}, "ground_state": {"method": "r²SCAN", "program": "our DFT code", "energy_above_hull_meV_per_atom": 0, "magnetic_order": "none"}, "notes_on_the_results": {"notes": ["Aligned by the mean electrostatic potential, HSE06's valence-band top lies 0.26 eV below r²SCAN's, and its conduction-band bottom 0.15 eV above r²SCAN's, whose gap is 1.26 eV with the supercell's settings. Unless it is said below, a deep level stays put while those edges move, so its depth changes by that edge's shift.", "No negative state was found to be stable in the gap (though the crossing (0/−1) lies only 0.13 eV inside the conduction band).", "At a charge of +2, it has 4 P at 2.42 Å, where Cd had 4 P at 2.56 Å. At a charge of +1, with one unpaired electron and 59% of the atoms' spin on one Ge and two P, it has 4 P at 2.48 Å, where Cd had 4 P at 2.56 Å. At a charge of 0, it has 4 P at 2.48 to 2.53 Å, where Cd had 4 P at 2.56 Å, and lies 0.4 Å off the site.", "At a charge of +2 the defect can capture an electron from the conduction-band bottom, which frees 0.93 eV. The atoms then move, by 2.8 amu^½ Å in mass-weighted distance, and give 0.23 eV to phonons, so the emission peaks at 0.70 eV. Of that relaxation, 0.03 eV is the correction for the cell's size, mostly for the ions' polarisation beyond it. The motion and its forces are only those within the cell. By the forces that set off that motion, the phonons' mean energy is 27 meV, and so the Huang–Rhys factor is 8.5. That makes the band 0.19 eV wide at half its height in the cold, and 0.27 eV at 300 K. The two states' parabolas cross 0.53 eV up, which is the classical barrier to capture without light. Any error in HSE06's gap passes into these energies. Stiff modes rule the phonons' mean energy, so the Huang–Rhys factor is a lower bound. In our tests in GaN, this method's emission peaks were 0.15 to 0.9 eV too low.", "With the Fermi level less than 0.21 eV above the valence-band top its energy is below zero, so it would form until it had pushed the Fermi level back.", "Places off the site weren't searched at a charge of +2, and so small an ion may lie lower at one. Only the nearest neighbours are listed, so longer bonds may be left out."]}, "run_times": {"this_property": ["Our DFT code, r²SCAN single point (8 atoms, 75 k-points): 7 s on 4 vCPUs (Intel Xeon).", "Our DFT code, HSE06 single point with band energies (8 atoms, 75 k-points, bands at 3 k-points): 31 s on 16 vCPUs (AMD EPYC).", "Our DFT code, r²SCAN single point with band energies (8 atoms, 5×5×5 k-mesh, bands at 4 k-points): 11 s on 4 vCPUs (Intel Xeon).", "Our DFT code, r²SCAN DFPT Γ-point phonons, permittivity and Born charges with their ground state (8 atoms, 147 k-points, 256-point k-mesh for the field's response in a reduced basis): 2.2 min on 16 vCPUs (AMD EPYC).", "Our DFT code, r²SCAN DFPT permittivity and Born charges with their ground state (8 atoms, 600 k-points, 1,152-point non-uniform k-mesh for the field's response in a reduced basis): 15 min on 16 vCPUs (Intel Xeon).", "pydefect, finite-size charge corrections, 19 runs: 1 to 3 s each on 4 vCPUs, summing to 36 s.", "Its runs, timed or not, include those on the perfect crystal, and any on an element, but not those behind its hull of competing phases."]}}